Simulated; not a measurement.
{"formula": "Ti7NbN8", "space_group": "Fm-3m", "property": "relaxed structure and formation energy", "method": {"name": "r²SCAN", "program": "dft", "known_error": "On compounds other than oxides and halides in our tests, it missed measured formation enthalpies by 0.06 eV per atom and volumes by 1.6% on average. Its competing phases and elements may have used one too. Put on one zero, their energies agreed within 0.13 meV per atom in nine of ten, but about one magnetic run in fifty ended in another state."}, "notes": ["A learned potential took the relaxation's first steps, and DFT finished it. No distortion of lower symmetry was looked for, except any that an order of spins or orbitals brings, so the crystal may be unstable against one.", "The hull is built from a list of measured and predicted phases of these elements, in the same method. Most of those were relaxed by a learned potential and then loosely by DFT, which in a few left the potential's cell as it was.", "In our tests the cohesive energies of 22 transition metals missed by 0.4 eV per atom on average, and a compound carries its elements' errors in proportion.", "The states at the Fermi level are averaged over about 0.1 eV.", "A label such as Ti1 counts that element's sites, in the structure's order.", "The formation energy is relative to ω-Ti (lower in r²SCAN than its usual form), bcc Nb and N₂ molecules.", "Our list of phases has no other structure of this formula, so none was compared."], "values": {"formation_energy_eV_per_atom": -1.84, "energy_above_hull_meV_per_atom": 27, "cohesive_energy_eV_per_atom": 6.69, "band_gap_eV": 0.0, "states_at_fermi_level_per_eV_per_atom": 0.4, "unenhanced_sommerfeld_coefficient_mJ_per_K2_per_mol_of_atoms": 0.93, "density_g_per_cm3": 5.81, "volume_Å3_per_atom": 9.65, "magnetic_order": "none", "dimensions_of_bonding": 3, "is_polar": false, "nearest_neighbours_Å": {"Ti–N": 2.1, "Nb–N": 2.16}, "neighbours": {"Ti1": "6 N at 2.10 Å and 12 Ti at 3.01 Å [TiN₆ octahedron]", "Ti2": "6 N at 2.13 Å, 10 Ti at 3.01 Å and 2 Nb at 3.01 Å [TiN₆ octahedron]", "Nb": "6 N at 2.16 Å and 12 Ti at 3.01 Å [NbN₆ octahedron]", "N1": "6 Ti at 2.13 Å", "N2": "5 Ti (1 at 2.10 and 4 at 2.13 Å) and 1 Nb at 2.16 Å"}, "lowest_mixture_of_other_formulas": [{"formula": "TiN", "space_group": "Fm-3m", "share_of_atoms": 0.875, "formation_energy_eV_per_atom": -1.943, "structure_is_from": "the Materials Project"}, {"formula": "NbN", "space_group": "P-62m", "share_of_atoms": 0.125, "formation_energy_eV_per_atom": -1.338, "structure_is_by_analogy": true}], "energy_above_that_mixture_meV_per_atom": 27}, "structure": {"cell": {"a": 8.515}, "sites": [["Ti", "4a", 0, 0, 0], ["Ti", "24d", 0, 0.25, 0.25], ["Nb", "4b", 0.5, 0.5, 0.5], ["N", "8c", 0.25, 0.25, 0.25], ["N", "24e", 0.2461, 0, 0]], "relaxed_in": "r²SCAN", "before_relaxation": {"source": "an ordered model of a disordered alloy, made by putting other elements into a structure from the Materials Project or the Crystallography Open Database and relaxing it with the learned potential PET-OMat", "space_group": "Fm-3m", "cell": {"a": 8.562}, "sites": [["Ti", "4a", 0, 0, 0], ["Ti", "24d", 0, 0.25, 0.25], ["Nb", "4b", 0.5, 0.5, 0.5], ["N", "8c", 0.25, 0.25, 0.25], ["N", "24e", 0.2449, 0, 0]]}}, "notes_on_the_results": {"notes": ["No lower state came from starting with parallel spins."]}, "run_times": {"relaxation_and_ground_state": ["The learned potential PET-MAD, first guess at the structure, which DFT may not use (16 atoms): 14 s on 4 vCPUs (AMD EPYC).", "r²SCAN single point, 5 runs (16 atoms): from 4 s (6×6×6 k-mesh, light settings) to 9 s (11×11×11 k-mesh) on 4 vCPUs (AMD EPYC), summing to 29 s.", "r²SCAN relaxation (16 atoms, 6×6×6 k-mesh, 4 steps): 7 s on 4 vCPUs (AMD EPYC).", "r²SCAN single point with band energies (16 atoms, 7×7×7 k-mesh, bands at 68 k-points): 9 s on 4 vCPUs (AMD EPYC).", "Together these used 3.9 vCPU-minutes."]}}